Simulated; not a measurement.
{"reaction": "CrCp2 + H2O → CrCp(OH) + CpH", "what": "Exchange of Cp in bis(cyclopentadienyl)chromium with H2O, in the gas", "ligands": {"Cp": "cyclopentadienyl", "OH": "hydroxo"}, "about": "Each species is calculated as one uncharged molecule in vacuum, in its lowest form found, whatever its form in a real solid, liquid or vapour. Molecules are chosen to fill series, and some have never been made.", "series": ["Exchange of Cp in MCp2 with H2O, in the gas", "Exchange of Cp in CrCp2 with a co-reactant, in the gas"], "method": {"program": "The DFT code, in Gaussian basis sets, with all electrons and scalar relativity (X2C).", "structures": "Shapes, conformers and spins were searched with the learned potential OrbMol-v2. The lowest few of each spin were then relaxed in PBE0-D3(BJ), which also gave the harmonic vibrations. That used x2c-TZVPPall on C and H, and the energies' basis on other atoms.", "energies": "Single points on those structures, each with a search for lower electronic states, in x2c-TZVPPall (quadruple zeta from K on) with added diffuse functions, and with no counterpoise correction. Open shells are unrestricted, and so is a singlet where that lowers it. Each species has the spin that is lowest in ωB97M-V, which is the main method. ωB97M(2) is a double hybrid. Its second-order term can fail badly for a partly filled d shell, above all in the first row.", "CCSD(T)": "On restricted Hartree–Fock orbitals, in x2c-TZVPPall, plus MP2's change on going to x2c-QZVPPall with added diffuse functions. Hf to Hg instead have cc-pwCVTZ-PP and cc-pwCVQZ-PP, with core potentials. The valence is correlated, with any shells just under it, and the rest is frozen. It isn't extrapolated to a complete basis. Where CCSD(T)'s reference wasn't Hartree–Fock's lowest determinant, both runs of MP2 kept that reference, by maximum overlap. ", "thermal_terms": "An ideal gas at 1 bar, of rigid rotors with PBE0-D3(BJ)'s unscaled harmonic vibrations. The entropy of modes under about 100 cm⁻¹ is damped by Grimme's formula. Only one conformer counts, so entropies and free energies of floppy molecules are rough. All the methods share these terms, and the spin–orbit shift.", "charges_and_bond_orders": "Intrinsic charges and spin populations come from the DFT code's own form of intrinsic atomic orbitals, and bond orders are Wiberg–Mayer indices in similar orbitals.", "spin_orbit_coupling": "Only degenerate radicals' first-order lowering is counted, from their PBE0 orbitals, or for a free atom from the DFT code's built-in PBE atom."}, "check_against_measurements": "This reaction counts as unchecked, as the check had too few cases like it. On 30 measured exchange enthalpies (nearly all the mean, per ligand, of replacing all of a centre's halides, methyls or hydrides with HF or water), ωB97M-V is off by a mean of 5 kJ/mol (11%), and passes the marks that were set beforehand.", "check_of_the_search": "Of 139 random reactions that were searched again, with 2.5 times the effort and other random starts, 0 of 263 species and 2 of 32 saddles came out over 4 kJ/mol lower. The largest fall in a barrier was 41 kJ/mol (13%). The reaction enthalpies moved by a mean of 0.1 kJ/mol (0.04%). That leaves out 1 whose repeat hadn't ended.", "doubts": ["Some of these results are doubtful; see the notes after them."], "products_less_reactants": {"enthalpy_at_298_K_kJ_per_mol": {"ωB97M-V": 94.5, "PBE0-D3(BJ)": 89.6, "r²SCAN-D4": 114.3, "ωB97M(2)": 154.0, "CCSD(T)": 123.1}, "agreement": "The 5 values agree on its sign. They span 64 kJ/mol, or 68% of ωB97M-V's.", "its_parts_kJ_per_mol": {"ωB97M-V electronic energy": 97.0, "spin–orbit shift": 1.8, "PBE0-D3(BJ) zero-point energy": -2.2, "heating to 298 K": -2.0}, "PBE0-D3(BJ)_entropy_at_298_K_J_per_mol_K": 63, "ωB97M-V_Gibbs_energy_at_1_bar_kJ_per_mol": {"298 K": 76, "500 K": 64, "700 K": 52}, "D3(BJ)_dispersion's_part_of_PBE0's_value_kJ_per_mol": 9.1}, "barrier": {"path": "One step, in the reactant's spin, in which one molecule of the co-reactant binds to the centre, and passes a hydrogen to the leaving ligand's donor atom. No other mechanism was searched, and one may be faster. No saddle in the product's spin was searched, nor the crossing to it, so the real rate may be higher or lower by powers of ten. Any complex of the two reactants isn't calculated here. Where a Lewis acid meets a base such as NH3 or H2O, the barrier from their complex can be higher by 100 kJ/mol or more.", "search": "It's the lowest found in 24 tries with the learned potential OrbMol-v2, refined in PBE0-D3(BJ). Only the potential's own saddle, which lies close by, was followed downhill to both sides.", "check_against_measurements": "This kind of step is unchecked, as the check had no such case. A check on 9 measured activation energies (of β-hydride elimination from alkyls of B, Al and Ga, and of the decay of SiH4, Si2H6 and GeH4) missed its marks, as only 5 gave a saddle in PBE0. With ωB97M-V added for such saddles, 9 of the same cases give one, and ωB97M-V is off by a mean of 10 kJ/mol (6.3%), and most on Si2H6, whose saddle lies under its products. Its changes between like molecules are 83% off, and too few are clear for a verdict.", "notes": ["The saddle is a triplet, and leads to products of that spin or to their complex. Reaching the quintet product needs a change of spin, and a saddle in that spin may lie lower."], "from_the_separate_reactants_to_the_saddle_without_tunnelling": {"enthalpy_at_298_K_kJ_per_mol": {"ωB97M-V": 141.7, "PBE0-D3(BJ)": 126.7, "r²SCAN-D4": 107.5, "ωB97M(2)": 156.1, "CCSD(T)": 148.8}, "agreement": "The 5 values agree on its sign. They span 49 kJ/mol, or 34% of ωB97M-V's.", "its_parts_kJ_per_mol": {"ωB97M-V electronic energy": 151.0, "spin–orbit shift": 1.8, "PBE0-D3(BJ) zero-point energy": -4.7, "heating to 298 K": -6.3}, "PBE0-D3(BJ)_entropy_at_298_K_J_per_mol_K": -144, "ωB97M-V_Gibbs_energy_at_1_bar_kJ_per_mol": {"298 K": 185, "500 K": 214, "700 K": 243}, "D3(BJ)_dispersion's_part_of_PBE0's_value_kJ_per_mol": -9.8}, "saddle_in_PBE0-D3(BJ)": {"imaginary_wavenumber_cm⁻¹": 1268, "breaking": [{"bond": "O–H", "length_Å": 1.294, "order": 0.35}, {"bond": "Cr–C", "length_Å": 2.892, "order": 0.04}], "forming": [{"bond": "C–H", "length_Å": 1.32, "order": 0.46}, {"bond": "Cr–O", "length_Å": 1.954, "order": 0.47}], "moving_hydrogen's_intrinsic_charge_e": 0.29, "centre's_intrinsic_charge_e": 1.09, "atoms_Å": "Cr 0.000 0.000 0.000; C 1.589 1.408 -0.698; C 0.503 2.168 -0.239; C -0.639 1.814 -1.007; C -0.241 0.839 -1.957; C 1.140 0.572 -1.750; H 2.583 1.410 -0.279; H 0.520 2.861 0.589; H -1.631 2.223 -0.892; H -0.873 0.364 -2.690; H 1.737 -0.144 -2.292; C -0.159 -2.308 1.735; C -0.951 -1.390 2.497; C -0.369 -0.138 2.493; C 0.924 -0.231 1.861; C 1.030 -1.535 1.322; H -0.115 -3.370 1.953; H -1.922 -1.620 2.917; H -0.777 0.749 2.956; H 1.722 0.488 1.974; H 1.939 -1.978 0.943; O -1.111 -1.542 -0.457; H -0.875 -2.200 0.632; H -2.033 -1.387 -0.670"}}, "rates": {"method": "Transition-state theory for this one path, with no tunnelling or recrossing, for a free precursor molecule in 100 Pa of the co-reactant. It's capped where the step or its reverse would outrun the collisions of hard spheres 5 Å across. Where the two bind by over about 90 kJ/mol, most of the precursor can be held as their complex, and reacts more slowly than this. No saddle in the product's spin was searched, nor the crossing to it, so the real rate may be higher or lower by powers of ten. It's the forward rate alone, in the high-pressure limit, so a small molecule at a reactor's pressure can be far slower, and a surface far faster. The rates aren't checked against measurements, and an error of 10 kJ/mol changes one 8-fold at 300 °C. The methods share their entropies, whose error can be tenfold too, and isn't in the spread.", "200 °C": {"log10_of_the_rate_per_s": {"ωB97M-V": -13.2, "PBE0-D3(BJ)": -11.6, "r²SCAN-D4": -9.5, "ωB97M(2)": -14.8, "CCSD(T)": -14.0}, "spread_across_methods_in_powers_of_ten": 5.4, "in_ωB97M-V": {"set_by": "the saddle", "ΔH_kJ_per_mol": 142, "log10_of_the_prefactor_of_exp(−ΔH/RT)_per_s": 2.4}}, "300 °C": {"log10_of_the_rate_per_s": {"ωB97M-V": -10.4, "PBE0-D3(BJ)": -9.0, "r²SCAN-D4": -7.3, "ωB97M(2)": -11.7, "CCSD(T)": -11.1}, "spread_across_methods_in_powers_of_ten": 4.4, "in_ωB97M-V": {"set_by": "the saddle", "ΔH_kJ_per_mol": 142, "log10_of_the_prefactor_of_exp(−ΔH/RT)_per_s": 2.5}}, "400 °C": {"log10_of_the_rate_per_s": {"ωB97M-V": -8.4, "PBE0-D3(BJ)": -7.3, "r²SCAN-D4": -5.8, "ωB97M(2)": -9.5, "CCSD(T)": -9.0}, "spread_across_methods_in_powers_of_ten": 3.8, "in_ωB97M-V": {"set_by": "the saddle", "ΔH_kJ_per_mol": 143, "log10_of_the_prefactor_of_exp(−ΔH/RT)_per_s": 2.7}}}, "species": [{"species": "CrCp2", "name": "bis(cyclopentadienyl)chromium", "formula": "C10H10Cr", "spin": "triplet", "⟨S²⟩_in_ωB97M-V": 2.026, "spins_tried": ["singlet", "triplet", "quintet"], "electronic_energies_of_other_low_spins_over_this_one_kJ_per_mol": {"quintet": {"ωB97M-V": 19.6, "PBE0-D3(BJ)": 23.2, "r²SCAN-D4": 50.8, "ωB97M(2)": 78.4}, "broken-symmetry singlet (a mixture of spins, with ⟨S²⟩ = 0.86 in ωB97M-V)": {"ωB97M-V": 37.2, "PBE0-D3(BJ)": 45.2, "r²SCAN-D4": 51.6, "ωB97M(2)": 39.7}}, "starts_relaxed": {"by the learned potential": 102, "by DFT, until clearly higher": 3}, "in_PBE0-D3(BJ)": {"bonds_to_the_centre": [{"ligand": "Cp", "count": 2, "binds": "by 5 of its 5 possible donor atoms", "distances_Å": {"Cr–C": [2.105, 2.115, 2.164, 2.181, 2.212]}, "sum_of_those_bonds'_orders": 1.5, "ligand's_intrinsic_charge_e": -0.49}], "angles_degrees": {"Cp–Cr–Cp": [178]}, "centre's_charge_e": {"intrinsic": 0.97, "Bader": 1.15}, "centre's_intrinsic_spin_population": 2.13, "dipole_moment_D": 0.4, "highest_filled_level_eV": -4.34, "orbital_gap_eV": 3.59, "zero_point_energy_kJ_per_mol": 440.7, "entropy_at_298_K_J_per_mol_K": 397, "strongest_harmonic_infrared_bands_[cm⁻¹,km/mol]": [[219, 34], [776, 40], [817, 88], [1009, 42], [1025, 35]], "atoms_Å": "Cr 0.000 0.000 0.000; C 1.259 0.995 -1.477; C 0.480 1.925 -0.733; C -0.898 1.631 -0.980; C -0.947 0.522 -1.874; C 0.380 0.141 -2.175; H 2.336 0.932 -1.483; H 0.863 2.724 -0.118; H -1.746 2.175 -0.594; H -1.840 0.044 -2.246; H 0.671 -0.699 -2.786; C 0.240 -2.010 0.893; C -1.080 -1.539 1.073; C -1.019 -0.322 1.813; C 0.360 -0.050 2.083; C 1.127 -1.101 1.508; H 0.526 -2.884 0.328; H -1.975 -2.012 0.700; H -1.862 0.264 2.144; H 0.748 0.783 2.646; H 2.203 -1.176 1.512"}}, {"species": "H2O", "name": "water", "formula": "H2O", "smiles": "O", "spin": "singlet"}, {"species": "CrCp(OH)", "name": "(cyclopentadienyl)(hydroxo)chromium", "formula": "C5H6CrO", "spin": "quintet", "⟨S²⟩_in_ωB97M-V": 6.027, "spins_tried": ["singlet", "triplet", "quintet"], "electronic_energies_of_other_low_spins_over_this_one_kJ_per_mol": {"triplet": {"ωB97M-V": 63.6, "PBE0-D3(BJ)": 72.0, "r²SCAN-D4": 52.2, "ωB97M(2)": 35.2}}, "starts_relaxed": {"by the learned potential": 46, "by DFT, until clearly higher": 3}, "in_PBE0-D3(BJ)": {"bonds_to_the_centre": [{"ligand": "Cp", "count": 1, "binds": "by 5 of its 5 possible donor atoms", "distances_Å": {"Cr–C": [2.282, 2.282, 2.315, 2.326, 2.326]}, "sum_of_those_bonds'_orders": 0.92, "ligand's_intrinsic_charge_e": -0.58}, {"ligand": "OH", "count": 1, "distances_Å": {"Cr–O": 1.824}, "bond_order": 0.79, "relaxed_force_constant_N_per_m": 312, "ligand's_intrinsic_charge_e": -0.55}], "angles_degrees": {"Cp–Cr–O": [172]}, "centre's_charge_e": {"intrinsic": 1.13, "Bader": 1.24}, "centre's_intrinsic_spin_population": 4.0, "dipole_moment_D": 1.57, "highest_filled_level_eV": -5.26, "orbital_gap_eV": 3.75, "zero_point_energy_kJ_per_mol": 251.5, "entropy_at_298_K_J_per_mol_K": 375, "strongest_harmonic_infrared_bands_[cm⁻¹,km/mol]": [[554, 128], [667, 135], [804, 152], [1024, 21], [3920, 68]], "atoms_Å": "Cr 0.000 0.000 0.000; C 2.249 0.212 -0.555; C 1.688 -0.734 -1.422; C 1.217 -1.823 -0.634; C 1.543 -1.571 0.715; C 2.127 -0.287 0.774; H 2.675 1.164 -0.835; H 1.602 -0.647 -2.494; H 0.738 -2.713 -1.015; H 1.334 -2.216 1.554; H 2.472 0.212 1.667; O -1.573 0.923 0.015; H -2.293 0.782 0.629"}}, {"species": "CpH", "name": "cyclopentadiene", "formula": "C5H6", "smiles": "C1=CCC=C1", "spin": "singlet"}], "notes_on_the_results": {"doubts": ["ωB97M-V's reaction energy is 29 kJ/mol below CCSD(T)'s 126 (both electronic), so the main value is unsure.", "The reaction energy by ωB97M(2) lies 40 kJ/mol outside the range of ωB97M-V, PBE0-D3(BJ) and r²SCAN-D4. Either side may be wrong, as where one determinant describes a species badly.", "In ωB97M-V the quintet of CrCp2 is only 20 kJ/mol higher, which is too little to be sure of its spin.", "The DFT code warned of CrCp2 in CCSD(T) (reference not lowest), so that method's value is less sure."]}, "run_times": ["search over shapes, conformers and spins, with the learned potential OrbMol-v2, 4 runs (3 to 21 atoms): 13 to 262 s each on 4 vCPUs (AMD EPYC, Intel Xeon).", "PBE0-D3(BJ) relaxations and vibrations, in the DFT code, 2 runs (13 to 21 atoms): 794 to 2,406 s each on 8 vCPUs (AMD EPYC).", "single points in four functionals, with PBE0's charges and bond orders, in the DFT code, 6 runs (13 to 21 atoms): 221 to 754 s each on 8 vCPUs (AMD EPYC).", "PBE0-D3(BJ) relaxation along soft imaginary modes, and vibrations, in the DFT code (21 atoms): 1,946 s on 8 vCPUs (AMD EPYC).", "PBE0-D3(BJ) relaxations and vibrations, in the DFT code, 2 runs (3 to 11 atoms): 7 to 23 s each on 4 vCPUs (AMD EPYC).", "single points in four functionals, with PBE0's charges and bond orders, in the DFT code, 2 runs (3 to 11 atoms): 13 to 40 s each on 4 vCPUs (AMD EPYC).", "CCSD(T) in a triple-zeta basis, and MP2 in a quadruple-zeta one, in the DFT code, 3 runs (21 to 24 atoms): 289 to 327 s each on one H100.", "CCSD(T) in a triple-zeta basis, and MP2 in a quadruple-zeta one, in the DFT code (3 atoms): 3 s on 4 vCPUs (AMD EPYC).", "CCSD(T) in a triple-zeta basis, and MP2 in a quadruple-zeta one, in the DFT code (13 atoms): 1,262 s on 16 vCPUs (AMD EPYC).", "CCSD(T) in a triple-zeta basis, and MP2 in a quadruple-zeta one, in the DFT code (11 atoms): 24 s on 8 vCPUs (AMD EPYC).", "search for the saddle point, with the learned potential OrbMol-v2 (24 atoms): 850 s on 4 vCPUs (AMD EPYC).", "PBE0-D3(BJ) saddle search and vibrations, in the DFT code (24 atoms): 829 s on 16 vCPUs (AMD EPYC).", "single points in four functionals, with PBE0's charges and bond orders, in the DFT code (24 atoms): 601 s on 16 vCPUs (AMD EPYC)."]}